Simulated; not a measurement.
{"formula": "YbRe2", "space_group": "P6_3/mmc", "property": "Bader charges", "method": {"name": "r²SCAN, with Bader's analysis of the density", "program": "our DFT code", "known_error": "In our tests on over 100 crystals, our DFT code's and VASP's mean charges of an element differed by 0.01 e in the median, and by about 0.3 e at most, in perchlorates, where our DFT code's match a calculation with all the electrons."}, "notes": ["A Bader charge is not an oxidation state: in a salt it's usually smaller, and in an alloy it also counts how the atoms share the space.", "Our own script averages the atoms' charges, and gives any maximum of the density on a bond between two like atoms of a non-metal or metalloid to those atoms.", "Electrons between the atoms, as in an electride, count as an atom's unless the density has a maximum there.", "The values leave out spin–orbit coupling.", "The remaining notes are on the crystal's structure and ground state.", "r²SCAN binds trivalent Yb too weakly, by about 0.6 eV for each Yb atom beyond its usual error, and divalent YbCl₂ by 0.4, in our tests against measurement. It also puts Yb's filled 4f levels too high, which narrows the gap of a compound of divalent Yb or closes it."], "caution": "The crystal's structure or ground state is in some doubt; see the notes after the results.", "values": {"mean_charges_e": {"Yb": 1.38, "Re": -0.69}, "mean_basin_volumes_Å3": {"Yb": 14.1, "Re": 20.0}}, "structure": {"cell": {"a": 5.362, "c": 8.69}, "sites": [["Yb", "4f", "1/3", "2/3", 0.0623], ["Re", "2a", 0, 0, 0], ["Re", "6h", 0.8289, 0.6578, 0.25]], "relaxed_in": "r²SCAN", "starting_structure": "a calculated one from the Materials Project"}, "ground_state": {"method": "r²SCAN", "program": "our DFT code", "energy_above_hull_meV_per_atom": 0, "magnetic_order": "antiferromagnetic", "kind_of_order_is_decided_in_this_method": false}, "notes_on_the_results": {"notes": ["The remaining notes are on the crystal's structure and ground state.", "The magnetic order is undecided, since the lowest states are too close to rank with confidence. Only some starts reach its moments, and DFT often gives such a metal moments that the real one lacks, so this one's may not be real.", "Spin–orbit coupling takes the ground state's density of states at the Fermi level from 1.16 to 1.84 per eV per atom. So large a change may come from a sharp peak, and is then unreliable."]}, "run_times": {"this_property": ["Our DFT code, r²SCAN single point with Bader charges (12 atoms, 486 k-points, spin-polarised): 2.7 min on 16 vCPUs (AMD EPYC)."]}}